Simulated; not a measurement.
{"material": "amorphous Si₃₄Ge₈Se₅₈", "nominal_atomic_percent": {"Ge": 8.0, "Se": 58.0, "Si": 34.0}, "how_its_cells_were_made": "A learned potential (a NEP) cooled 6 melts of about 100 atoms (starting temperature 1200 K) at 0.7 K/ps, under 0.3 GPa, and another, PET-MAD, annealed them. VASP, in r²SCAN+rVV10 without spin, then relaxed each glass's atoms and volume at 0 K. The melts were cooled under a load, which was chosen to bring six trial glasses near their measured densities. So fast a quench leaves more disorder than a real glass has, and the composition may really crystallise or unmix.", "cell": "Number 5 of 6. One cell's values scatter about the glass's.", "atoms_in_the_cell": {"Ge": 8, "Se": 58, "Si": 34}, "structure": {"method": "A learned potential's quench, last relaxed in r²SCAN+rVV10 by our DFT code.", "cubic_cell_side_angstrom": 14.165, "positions_angstrom": {"Ge": [[10.31, 4.93, 5.63], [5.68, 13.68, 1.77], [7.42, 4.17, 12.25], [11.99, 12.64, 7.35], [1.5, 8.32, 8.15], [6.05, 3.76, 3.42], [4.37, 10.77, 8.78], [13.58, 3.42, 6.93]], "Se": [[1.93, 7.61, 5.91], [9.01, 5.73, 3.81], [6.24, 10.95, 10.39], [4.01, 2.91, 1.94], [8.69, 9.47, 5.95], [0.85, 10.57, 8.21], [2.49, 4.16, 4.86], [1.1, 1.54, 0.36], [0.33, 6.53, 11.23], [4.55, 2.29, 7.45], [1.42, 4.75, 8.42], [6.21, 3.78, 10.16], [8.14, 13.52, 1.3], [3.17, 3.67, 12.4], [12.94, 7.3, 0.33], [12.16, 6.45, 5.8], [12.2, 10.84, 5.6], [6.02, 12.9, 6.75], [7.71, 2.93, 1.69], [11.13, 0.64, 2.34], [4.92, 5.69, 7.19], [9.94, 10.35, 2.74], [5.36, 9.45, 6.9], [12.35, 11.22, 10.97], [5.0, 7.92, 2.46], [4.63, 12.72, 13.8], [13.17, 4.08, 12.81], [6.18, 2.09, 13.21], [3.59, 0.56, 4.35], [8.29, 8.24, 13.54], [10.14, 5.51, 0.44], [5.89, 5.61, 0.02], [3.4, 8.28, 9.65], [6.86, 7.24, 9.72], [9.03, 4.93, 7.62], [4.28, 8.88, 12.92], [6.87, 1.6, 4.45], [8.18, 1.19, 7.86], [14.09, 0.17, 5.08], [12.13, 2.97, 8.93], [0.58, 1.88, 10.84], [10.18, 5.49, 11.09], [9.96, 2.09, 12.99], [0.93, 9.07, 2.67], [1.59, 12.73, 2.0], [9.29, 13.16, 4.99], [1.62, 13.68, 8.14], [4.34, 0.48, 10.42], [9.64, 12.08, 8.55], [13.33, 3.78, 2.54], [2.19, 6.36, 0.36], [6.13, 11.45, 3.32], [12.46, 13.68, 13.15], [2.46, 11.29, 5.05], [1.52, 12.86, 11.84], [9.02, 11.57, 12.64], [10.98, 2.65, 5.29], [0.7, 9.72, 12.96]], "Si": [[11.4, 8.84, 8.77], [4.65, 10.15, 2.06], [11.47, 9.1, 11.13], [9.22, 9.42, 11.8], [0.86, 1.33, 6.87], [10.93, 4.88, 8.95], [2.46, 10.77, 2.81], [10.07, 11.0, 4.92], [10.9, 4.17, 12.9], [8.26, 13.23, 7.04], [4.27, 7.29, 0.37], [2.71, 5.6, 6.6], [0.84, 8.24, 0.55], [11.64, 1.24, 0.21], [2.88, 2.08, 5.9], [0.33, 0.46, 12.64], [13.36, 2.76, 0.49], [7.76, 9.34, 9.9], [11.3, 2.82, 3.03], [4.81, 2.48, 11.37], [8.07, 11.38, 1.93], [4.66, 3.64, 14.15], [6.25, 1.06, 6.55], [5.31, 10.61, 14.05], [2.05, 0.26, 10.26], [13.27, 8.15, 12.38], [5.14, 7.7, 8.24], [7.64, 10.39, 14.04], [1.79, 13.32, 4.2], [12.11, 6.72, 8.08], [9.28, 9.77, 8.14], [12.76, 10.74, 8.72], [0.1, 6.62, 8.98], [9.52, 4.14, 2.21]]}}, "density": {"method": "The volume that VASP's r²SCAN+rVV10 gave after the learned potential's quench.", "known_error": "It was about 4% under the measured density in 32 chalcogenide glasses and films.", "g_per_cm3": 3.57}, "thermal_conductivity": {"method": "Calculated by the harmonic theory of Allen and Feldman, in r²SCAN+rVV10 without spin, by our plane-wave PAW DFT code. That relaxed the cell's atoms again at its volume, to 0.003 eV/Å, and found its force constants by perturbation theory, at 300 eV and Γ. They were interpolated to 4×4×4 wavevectors, with the long-ranged forces of the Born charges. A mode's diffusivity sums its couplings to the others by the heat flux, and we gave that sum's delta function a Gaussian's standard deviation of 0.52 meV, which is four spacings of the lower half of the modes. The modes have Bose–Einstein statistics, and the structure is frozen at every temperature. Anharmonicity, the long free paths of sound waves, any electrons' heat and a film's interfaces are left out.", "known_error": "It usually reads low, and it failed its check on changes. For about 35 chalcogenide glasses and films at room temperature, it gave a median of about 0.75 of the measured value, and 0.6 to 1.15 for eight in ten. Most bulk selenides read about 0.7, as did Ge₂Sb₂Te₅, the best-measured film, while one laboratory's films and two Te-rich glasses mostly read high. It followed the changes among bulk Ge–Ga–Se glasses, but among like tellurides it did worse than assuming none. Other temperatures are unchecked, and many such glasses soften or crystallise below 600 K.", "at_300_k_w_per_m_k": 0.175, "along_x_y_and_z_at_300_k_w_per_m_k": [0.178, 0.157, 0.19], "by_temperature_w_per_m_k": {"100 K": 0.143, "150 K": 0.158, "200 K": 0.167, "250 K": 0.172, "300 K": 0.175, "400 K": 0.179, "500 K": 0.181, "600 K": 0.182}}, "dielectric_response": {"method": "Perturbation theory in r²SCAN+rVV10 by our DFT code, on one shifted k-point, with the ions' part from the harmonic modes at Γ. One soft mode can dominate that part in a cell.", "known_error": "These weren't checked against measurements, and defect levels in a quenched cell's gap can inflate them. In 99 chalcogenide cells the electronic constant was a median 6% above that of a method in VASP, and the static one 9%.", "electronic_dielectric_constant": 5.96, "static_dielectric_constant": 8.1, "mean_born_charges_e": {"Ge": 1.85, "Se": -1.3, "Si": 1.78}}, "run_times": ["r²SCAN+rVV10 relaxation, perturbation theory with a field and Allen–Feldman sums in our DFT code (100 atoms): 762 s on 16 vCPUs (AMD EPYC)."]}